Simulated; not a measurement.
{"formula": "ZrNbW14", "space_group": "Cmmm", "property": "electric field gradients and quadrupole couplings", "method": {"name": "r²SCAN", "program": "dft", "known_error": "In our tests on 74 crystals, 83 quadrupole couplings of various elements lay typically 10% from the measured ones, and within 25% four times in five, though small ones can be far off."}, "notes": ["Spin–orbit coupling is left out, which can move the gradients at and beside W. In our tests it moved some heavy elements' by next to nothing, and Bi's in Bi₂Se₃ by over half."], "caution": "Some of these results are doubtful; see the notes after them.", "structure": {"cell": {"a": 6.375, "b": 9.038, "c": 9.044}, "sites": [["Zr", "2a", 0, 0, 0], ["Nb", "2b", 0.5, 0, 0], ["W", "2c", 0.5, 0, 0.5], ["W", "2d", 0, 0, 0.5], ["W", "4e", 0.25, 0.25, 0], ["W", "4f", 0.25, 0.25, 0.5], ["W", "8n", 0, 0.2501, 0.2525], ["W", "8o", 0.2516, 0, 0.2574]], "relaxed_in": "r²SCAN", "starting_structure": "a calculated one from the Alexandria database"}, "values": {"sites": null}, "ground_state": {"method": "r²SCAN", "program": "dft", "energy_above_hull_meV_per_atom": 53, "magnetic_order": "none"}, "notes_on_the_results": {"notes": ["The gradients are for atoms at rest. Vzz is the tensor's principal value of largest size, in 10²¹ V/m², and η its asymmetry. C_Q is the size of eQVzz/h, for ⁹³Nb, which has spin 9/2 and Q = −320 mb (Stone, IAEA, INDC(NDS)-0833, 2021). A site's number counts its element's sites in the structure's order. None is given as a value, since a gradient at Nb didn't settle.", "The gradient at Nb didn't settle, since its Vzz of about +0.90 changes by 0.25 on a coarser mesh of k-points.", "Vzz at other sites: Zr −0.92, W1 −3.63, W2 −2.98, W3 +14.9, W4 −4.66, W5 +2.37, W6 +7.83.", "At another element's site that isn't called unsure, a coarser mesh of k-points may change the gradient by up to a quarter, or by 0.04 × 10²¹ V/m² where it is small."]}, "run_times": {"this_property": ["r²SCAN single point with electric field gradients, 2 runs (16 atoms): 19 s (400 k-points) and 47 s (768 k-points) on 16 vCPUs (Intel Xeon)."]}}